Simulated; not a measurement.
{"formula": "GeS2", "space_group": "Fdd2", "property": "point defect", "of": {"defect": "Cl on S's site", "site": ["S", "16b", 0.0908, 0.2712, 0.4115]}, "method": {"name": "HSE06 supercell at one k-point, with the atoms held where r²SCAN+rVV10 left them after a search in PBEsol, and corrected for its size", "program": "VASP 6.6.1, with our DFT code for the band gap and the permittivities, and pydefect 0.10.1 for the correction"}, "notes": ["Charges from +1 to −1 were calculated, in a supercell of 54 atoms whose images lie 11.8 Å apart. There, at one mean-value k-point, away from Γ, VASP relaxed 13 defect structures with PBEsol, and then, with r²SCAN+rVV10, the best at each charge that the defect held. A relaxation stops, often at its first step in the second functional, once it is predicted to gain under 4 meV more in the first or 8 meV in the second, and that gain is counted. One that runs out of steps may have up to 50 meV left. The size correction (after Kumagai and Oba) uses a static permittivity of 5.3 to 8.5 by axis. Of three sites it is on the one that is lowest at a charge of +1, by 0.07 and 0.11 eV in PBEsol. Its other charges were started only there, and on another site its levels may differ.", "Only the nearest neighbours are listed, so longer bonds may be left out.", "The remaining notes are on the crystal's structure and ground state.", "The gap in r²SCAN+rVV10 is typically 20 to 30% too narrow, by our tests."], "caution": "Some of these results are doubtful; see the notes after them.", "structure": {"cell": {"a": 11.762, "b": 22.524, "c": 6.885}, "sites": [["Ge", "8a", 0, 0, 0], ["Ge", "16b", 0.1243, 0.1124, 0.2664], ["S", "16b", 0.0497, 0.4258, 0.3032], ["S", "16b", 0.0595, 0.3716, 0.8175], ["S", "16b", 0.0908, 0.2712, 0.4115]], "relaxed_in": "r²SCAN+rVV10", "starting_structure": "a calculated one from the Materials Project"}, "values": {"host_band_gap_eV": 3.53, "stable_charges": [1, 0, -1], "transition_levels": [{"charges": "+1/0", "above_valence_band_eV": 1.97, "below_conduction_band_eV": 1.55}, {"charges": "0/-1", "above_valence_band_eV": 2.27, "below_conduction_band_eV": 1.26}]}, "ground_state": {"method": "r²SCAN+rVV10", "program": "our DFT code", "energy_above_hull_meV_per_atom": 6, "magnetic_order": "none"}, "notes_on_the_results": {"notes": ["VASP then ran HSE06 on three of the defect's structures and on the perfect cell, with the atoms held. Those are the states that were stable in r²SCAN or might become so, and the hybrid hasn't tested any other charge. The valence-band top is the perfect cell's highest level, moved by r²SCAN's step from its k-point to the true top, and the gap of 3.5 eV is HSE06's by our DFT code.", "As the Fermi level rises through the gap, the defect's charge goes from +1 to 0, then −1. (+1/0) lies 1.97 eV above the valence-band top and 1.55 eV below the conduction-band bottom. (0/−1) lies 2.27 eV above the valence-band top and 1.26 eV below the conduction-band bottom.", "Counting from the valence-band top, the study from r²SCAN+rVV10's energies, in the same gap, has (+1/0) at 1.86 eV; (0/−1) at 2.24 eV.", "At a charge of +1, it has 2 Ge at 2.34 to 2.40 Å, where S had 2 Ge at 2.22 Å. At a charge of 0, with one unpaired electron and 62% of the atoms' spin on one Ge and one S, it has 1 Ge at 2.18 Å, where S had 2 Ge at 2.22 Å (of which 1 Ge is now 2.99 Å away), and lies 0.6 Å off the site, and one S atom has moved 0.8 Å away from the defect's site. At a charge of −1, it has 1 Ge at 2.17 Å, where S had 2 Ge at 2.22 Å (of which 1 Ge is now 3.08 Å away), and lies 0.8 Å off the site, and one S atom has moved 0.9 Å away from the defect's site.", "At a charge of −1 at least one starting structure didn't settle, or rearranged the whole cell, and is left out.", "HSE06 often makes so wide a gap too narrow, by a few tenths of an eV or, in the widest, by over 2 eV, so levels may lie further from one edge or both than is given, and one just inside the true gap may be missed.", "The remaining notes are on the crystal's structure and ground state.", "The crystal's relaxation began in space group Pc with 36 atoms in the primitive cell, and ended within 0.03 Å of the higher symmetry of space group Fdd2.", "The crystal lies 6 meV per atom above another structure of this formula, a measured one (COD 1528803) in space group I-42d."], "on_the_method": {"known_error": "Twenty donors' levels were 0.13 eV from measured ones on average, but the eight deeper than 0.1 eV were 0.3 off and the worst 1.2."}}, "run_times": {"this_property": ["Our DFT code, r²SCAN single point, 2 runs (18 atoms): 14 s (20 k-points) and 30 s (96 k-points) on 4 vCPUs (AMD EPYC).", "Our DFT code, r²SCAN single point with band energies, 2 runs (18 atoms, 20 k-points): 13 s (bands at 37 k-points) and 17 s (bands at 55 k-points) on 16 vCPUs (AMD EPYC).", "Our DFT code, r²SCAN single point with band energies (18 atoms, 20 k-points, bands at 20 k-points): 24 s on 4 vCPUs (AMD EPYC).", "Our DFT code, HSE06 single point with band energies (18 atoms, 20 k-points, bands at 6 k-points): 32 min on 16 vCPUs (AMD EPYC).", "Our DFT code, r²SCAN single point with band energies (18 atoms, 63 k-points, bands at 4 k-points): 20 s on 4 vCPUs (AMD EPYC).", "Our DFT code, r²SCAN DFPT Γ-point phonons, permittivity and Born charges with their ground state (18 atoms, 32 k-points, further k-points of its own for the field's response): 71 s on 16 vCPUs (AMD EPYC).", "pydefect, finite-size charge corrections, 14 runs: 2 s each on 4 vCPUs, summing to 28 s.", "Its runs, timed or not, include those on the perfect crystal, and the semilocal search for the defect's structures."]}}